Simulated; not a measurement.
{"formula": "Ag2CoV2Se6", "space_group": "C2/m", "property": "magnetic ground state among collinear orders", "method": {"name": "r²SCAN", "program": "dft", "known_error": "On metals of V to Ni other than oxides and halides in our tests, it told rightly whether a magnet has a net moment or is an antiferromagnet in 82 of 96, made strong magnets' net moments 14% too large on average, and gave moments to 13 of 22 that have no magnetic order. Its competing phases and elements may have used any of our builds. Put on one zero, their energies agreed within 0.13 meV per atom in nine of ten, but about one magnetic run in fifty ended in another state."}, "notes": ["The moments are spins alone, and a site's is that within a sphere whose radius is about 0.4 of its atom's shortest bond.", "A label such as Se2 counts that element's sites, in the structure's order.", "The polarisation is averaged over about 0.1 eV.", "Moments that are too large can reverse the polarisation's sign, as they do in iron.", "In our tests r²SCAN made most magnetic metals' net moments too large, a few by over half. A weak moment can be several times too large, and even a large one may not be real."], "caution": "Some of these results are doubtful; see the notes after them.", "values": {"magnetic_order": "ferromagnetic", "kind_of_order_is_decided_in_this_method": false, "net_moment_μB_per_formula_unit": 3.01, "magnetisation_T": 0.14, "site_moments_μB": {"Co": 0.18, "V": 1.53, "Se2": -0.11, "Se1": -0.14, "Se4": -0.09, "Se3": -0.07}, "list_of_orders_from_another_structure_or_filling": [{"order": "parallel spins", "energy_meV_per_magnetic_atom": 0}, {"order": "spins opposed in none of the V–V pairs at 2.96 Å, none at 3.87 Å and all at 7.67 Å", "energy_meV_per_magnetic_atom": 1.0}, {"order": "spins opposed in none of the V–V pairs at 2.96 Å, all at 3.87 Å and all at 7.67 Å", "energy_meV_per_magnetic_atom": 8.6}, {"order": "spins opposed in none of the V–V pairs at 2.96 Å, all at 3.87 Å and half at 7.67 Å", "energy_meV_per_magnetic_atom": 8.8}, {"order": "spins opposed in all of the V–V pairs at 2.96 Å, half at 3.87 Å and all at 7.67 Å (0.7 to 1.6 μB on V)", "energy_meV_per_magnetic_atom": 190}]}, "structure": {"cell": {"a": 6.135, "b": 10.599, "c": 15.233, "beta": 81.17}, "sites": [["Ag", "4g", 0, 0.1467, 0], ["Ag", "4h", 0, 0.1434, 0.5], ["Co", "4i", 0.0333, 0, 0.248], ["V", "8j", 0.0047, 0.3593, 0.7535], ["Se", "4i", 0.3316, 0, 0.6551], ["Se", "4i", 0.3717, 0, 0.1388], ["Se", "8j", 0.113, 0.1618, 0.8365], ["Se", "8j", 0.1317, 0.1694, 0.3381]], "relaxed_in": "r²SCAN", "starting_structure": "a calculated one from the Alexandria database"}, "ground_state": {"method": "r²SCAN", "program": "dft", "energy_above_hull_meV_per_atom": 58}, "notes_on_the_results": {"notes": ["By their coarse meshes of k-points, the list's energies can be several meV off.", "The runs in the list of orders had another structure, spin state or filling of the orbitals than the ground state, so their energies don't measure the coupling of its spins.", "The crystal's relaxation began in space group C2/m with 11 atoms in the primitive cell, and didn't keep that symmetry.", "The magnetic order is undecided, since an order that lay near or below parallel spins in rougher runs has no final run on this structure. The values are for the lowest that has one.", "This is the lowest state found from 21 collinear starts. The list's distances and energies, per V, are from rougher runs with fewer k-points, on the structure to which parallel spins first relaxed. With the full k-points, and relaxed only where that promised a gain, the best other state of short period lies 33 meV per V higher. An order that turns over less often, as with two layers up and two down, or unevenly, as with one spin in four, lies closer to parallel spins, at +18.3 meV per V with the full k-points, but isn't counted as the best other state. The list leaves out further states, from +8.9 up.", "Parallel spins gain 32 meV per V by a distortion that changes the crystal's symmetry, to which an opposed order led.", "Another order, which lay 1.0 meV per V above parallel spins in the rougher runs, has no final run on this state's structure. So their lead may be smaller.", "It isn't a half-metal: the majority spin has a gap of 0.31 eV, but the bands that touch have opposite spins.", "The ground state's bands, in r²SCAN, touch or overlap only slightly, and that functional can close a real gap."]}}